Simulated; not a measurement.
{"subject": "Diffusion of one W adatom on Ru(0001) with Ta in a quarter of its top layer", "series": ["Adatoms on Ru(0001) with Ta in a quarter of its top layer, in which the adatom changes", "W adatoms on Ru(0001), with a solute in a quarter of its top layer, in which the solute changes"], "substrate": "The cell has Ru₆₀Ta₄ and one adatom, in 10.79 × 10.79 Å at 60°, and is 21.9 Å high. It was cut from the hcp crystal (a = 2.697 Å in r²SCAN+rVV10, and r²SCAN+rVV10's c/a of 1.577), with close-packed rows along x, and its lowest 32 atoms are held. The added element's arrangement is a chosen model, p(2×2), and wasn't compared with others, such as mixed, clustered or misfitted ones. The clean slab was relaxed in each semilocal method, also from one random shake, which found nothing lower by over 0.02 eV. No other reconstruction was tried, whatever the real face does.", "method": {"r²SCAN+rVV10": "Plane-wave PAW in the DFT code, with a cutoff of 450 eV (the middle of a smooth one), 3 × 3 k-points centred on Γ, Gaussian smearing of 0.15 eV extrapolated to zero, and a dipole correction. Sites and saddles were run without spin, unless a test of each found a lower magnetic state. Each site and saddle is converged to 0.03 eV/Å on DFT's own forces, and each saddle's DFT curvature along its path is negative or nearly zero, unless a doubt says otherwise. Forces had an SCF tolerance of 1e-6 eV an atom, which is looser than the default. Each energy had the default, and the program's search for lower electronic states.", "PBEsol": "Converged in the same way at its own lattice constant (-0.2%), with a cutoff of 420 eV. Its points began at r²SCAN+rVV10's, and it had no search of its own for other sites or paths.", "RPBE": "Converged in the same way at its own lattice constant (+1.4%), with a cutoff of 420 eV. Its points began at r²SCAN+rVV10's, and it had no search of its own for other sites or paths.", "search": "The learned potential PET-MAD-S v1.6.0 and then PET-OMAD-S v1.0.0, corrected to this case's 19 r²SCAN+rVV10 points, proposed the structures. From 9 unlike places it found 2 sites and traced 1 path between sites, and 1 exchange with one surface atom, of which DFT followed the lowest if it came within about 0.6 eV of the hops. Every energy here is DFT's, but which sites a saddle joins, and the stability of each point in other directions, rest on that corrected potential. An exchange that DFT didn't follow can still end far below the adatom's lowest site.", "left_out": "The energies have no zero-point or thermal part, and no spin–orbit coupling. The cell is neutral, and the surface has no defects but those named."}, "known_errors": ["No measurement on a strained, capped, alloyed or partly covered metal was compared. Against 87 measured barriers on flat faces, mostly of metals, r²SCAN+rVV10's median error is 26% (0.08 eV), more often too high than too low, which misses our mark of 20%. Between cases that share an adatom or a substrate and differ by over 0.1 eV, it has the right order in 169 of 186 pairs, with a mean error of 47% of the mean difference. The measurements have errors too, and those of different laboratories sometimes differ severalfold. On the 67 that all three have, the median errors are 25% in r²SCAN+rVV10, 26% in PBEsol and 19% in RPBE.", "Against 26 measured adsorption energies of metal atoms, nearly all on metals, r²SCAN+rVV10's median error is 26% (0.53 eV; always guessing the measured median gives 15%), and it binds too strongly in 21. That misses our mark of 10%.", "A harder search from other starts, begun on another potential, was made for 24 random cases of this sort. It changed none of 31 barriers by over 0.03 eV, and 2 more had a value in only one of the searches. Rearranged structures are only met by chance, and it met one over 0.1 eV below the usual search's lowest in 1 of those cases. In one its lowest site was 1.6 eV (20%) higher.", "In 15 random cases on flat metals, two more layers with a finer k-mesh and more vacuum changed barriers by a mean of 0.01 eV (2% of their mean size) and at most 0.03 eV, and adsorption energies by a mean of 0.04 eV (1% or less of their mean size) and at most 0.14 eV. In 1 case the larger cell gave no barrier. In one more the two cells' lowest sites were unlike structures, 2.8 eV apart.", "In 11 random cases on flat metals, a wider cell changed barriers by a mean of 0.01 eV (3% of their mean size) and at most 0.07 eV, and adsorption energies by a mean of 0.04 eV (1% of their mean size) and at most 0.11 eV. In one more the two cells' lowest sites were unlike structures, 1.1 eV apart."], "meanings": "An adsorption energy is from the clean slab and the free atom, and is negative where the atom binds. A barrier for hopping is the highest saddle on the lowest route that was found from the adatom's lowest site to a copy of it, less that site's energy. A structure counts as rearranged, and not as a site, if an atom of the slab has left its place, or if the adatom lies over 2 Å below where it would touch the slab from above (by covalent radii).", "energies_eV": {"barrier for hopping, in the easiest direction": {"r²SCAN+rVV10": 1.722, "PBEsol": 1.7, "RPBE": 1.583}, "adsorption energy": {"r²SCAN+rVV10": -7.342, "PBEsol": -8.138, "RPBE": -6.773}}, "agreement_between_methods": ["The barrier for hopping spans 0.139 eV among these 3 methods, or 8% of their mean size.", "The adsorption energy spans 1.365 eV among these 3 methods, or 18% of their mean size.", "They agree on the sign of each energy that more than one of them gives."], "rates_per_second": {"about": "At 25, 100, 250 and 400 °C, for crossing one copy of that saddle from the site that its barrier counts from, by transition-state theory with no tunnelling or recrossing. Every method takes r²SCAN+rVV10's prefactors, which treat the adatom alone, on a held slab, as a quantum harmonic oscillator. The prefactors haven't been checked against measurements, and an error of 0.1 eV in a barrier changes a rate 49-fold at 25 °C and 5.6-fold at 400 °C.", "hopping, in the easiest direction": {"prefactor": "2.9e12, 2.9e12, 2.9e12, 2.9e12 (from vibrations of 3.1, 3.1 and 6.0 THz at the site, and 3.4 and 5.8 THz across the saddle)", "r²SCAN+rVV10": "2.2e-17, 1.6e-11, 7.4e-5, 3.7e-1", "PBEsol": "5.3e-17, 3.1e-11, 1.2e-4, 5.4e-1", "RPBE": "5.0e-15, 1.2e-9, 1.6e-3, 4.0e0", "fastest_over_slowest": "2.2e2, 75, 22, 11"}}, "routes_in_r²SCAN+rVV10": {"barrier for hopping, in the easiest direction": "Routes of this height span the whole plane. On the corrected potential one of them has 2 moves, of 3.1 and 3.1 Å, and advances by (-2.7, 4.7) Å."}, "sites_and_saddles_in_r²SCAN+rVV10": {"lowest site": {"place": "an hcp hollow (above an atom of the second layer)", "nearest_neighbours_A": "3 Ru at 2.33", "height_over_the_clean_slab's_outermost_atom_A": 1.64, "most_displaced_atom_of_the_slab": "Ru, by 0.12 Å", "adatom's_Bader_charge_e": 0.44, "adatom's_Hirshfeld_moment_muB": 0.0, "change_in_the_work_function_eV": -0.65, "atoms_around_the_adatom_A": "W 0.00 0.00 0.00; Ru -1.42 -0.82 -1.66; Ru 0.00 1.64 -1.66; Ru 1.42 -0.82 -1.66; Ta 2.71 1.56 -1.62; Ta -2.71 1.56 -1.62; Ta 0.00 -3.13 -1.62; Ru 0.00 0.00 -3.84"}, "saddle of the hop": {"energy_over_the_lowest_site_eV": 1.722, "place": "0.3 Å from a bridge", "nearest_neighbours_A": "1 Ru at 2.21, 1 Ta at 2.52", "height_over_the_clean_slab's_outermost_atom_A": 1.73, "most_displaced_atom_of_the_slab": "Ru, by 0.18 Å", "adatom's_Bader_charge_e": 0.17, "adatom's_Hirshfeld_moment_muB": 0.0, "change_in_the_work_function_eV": -0.56, "adatom's_rough_share_of_the_motion_along_the_path": 0.9, "atoms_around_the_adatom_A": "W 0.00 0.00 0.00; Ru 0.49 -1.04 -1.89; Ta -1.01 1.51 -1.75; Ru 1.71 1.36 -1.67; Ru -2.23 -0.92 -1.73; Ru 3.15 -0.94 -1.84; Ru -0.90 -3.32 -1.83; Ru -0.92 -0.17 -3.95; Ta 1.82 -3.33 -1.72"}, "other site 1": {"energy_over_the_lowest_site_eV": 0.543, "place": "an fcc hollow (above no atom of the second layer)", "nearest_neighbours_A": "3 Ru at 2.34", "height_over_the_clean_slab's_outermost_atom_A": 1.69, "most_displaced_atom_of_the_slab": "Ru, by 0.15 Å", "adatom's_Bader_charge_e": 0.44, "adatom's_Hirshfeld_moment_muB": 0.0, "change_in_the_work_function_eV": -0.63, "atoms_around_the_adatom_A": "W 0.00 0.00 0.00; Ru 0.00 -1.64 -1.67; Ru -1.42 0.82 -1.67; Ru 1.42 0.82 -1.67; Ta -2.69 -1.55 -1.67; Ta 2.69 -1.55 -1.67; Ta 0.00 3.11 -1.67"}}, "clean_surface": {"work_function_eV": {"r²SCAN+rVV10": 5.1, "PBEsol": 5.06, "RPBE": 4.75}, "top_layer's_d_band_centre_from_the_Fermi_level_eV": {"r²SCAN+rVV10": {"Ru": -1.41, "Ta": 0.66}}}, "free_atom": {"moment_muB": {"r²SCAN+rVV10": 6.0, "PBEsol": 6.0, "RPBE": 6.0}, "note": "Each is that method's lowest state, while the real atom has 4 unpaired electrons (by ASE's table)."}, "run_times": ["r²SCAN+rVV10 relaxation of a bulk metal in the DFT code (2 atoms): 12 s on 8 vCPUs (AMD EPYC).", "r²SCAN+rVV10 relaxation of a clean slab (64 atoms): 1,014 s on 16 vCPUs (AMD EPYC).", "search for sites and paths on the learned potential PET-MAD-S v1.6.0 (65 atoms): 295 s on 8 vCPUs (Intel Xeon).", "r²SCAN+rVV10 single points that steer the search in the DFT code, 6 runs (65 atoms): 327 to 668 s each on 16 vCPUs (AMD EPYC, Intel Xeon).", "search for sites and paths on the learned potential PET-OMAD-S v1.0.0, corrected to the DFT points so far, 2 runs (65 atoms): 129 to 189 s each on 8 vCPUs (AMD EPYC, Intel Xeon).", "r²SCAN+rVV10 points that settle a minimum, and its search for lower states, in the DFT code, 2 runs (65 atoms): 499 to 602 s each on 16 vCPUs (AMD EPYC).", "r²SCAN+rVV10 points that settle a saddle, and its search for lower states, in the DFT code (65 atoms): 1,625 s on 16 vCPUs (Intel Xeon).", "r²SCAN+rVV10 single point of a clean slab, with the search for lower states, in the DFT code (64 atoms): 1,600 s on 16 vCPUs (AMD EPYC).", "r²SCAN+rVV10 states of a free atom in the DFT code (1 atoms): 31 s on 8 vCPUs (AMD EPYC).", "r²SCAN+rVV10 single points for the adatom's vibrations in the DFT code, 2 runs (65 atoms): 216 to 218 s each on 16 vCPUs (AMD EPYC).", "PBEsol relaxation of a bulk metal in the DFT code (2 atoms): 8 s on 8 vCPUs (AMD EPYC).", "PBEsol relaxation of a clean slab, 2 runs (64 atoms): 28 to 342 s each on 16 vCPUs (AMD EPYC, Intel Xeon).", "PBEsol single point of a clean slab, with the search for lower states, in the DFT code (64 atoms): 328 s on 16 vCPUs (AMD EPYC).", "PBEsol states of a free atom in the DFT code (1 atoms): 13 s on 8 vCPUs (AMD EPYC).", "PBEsol points that settle a minimum, and its search for lower states, in the DFT code (65 atoms): 404 s on 16 vCPUs (Intel Xeon).", "PBEsol points that settle a saddle, and its search for lower states, in the DFT code (65 atoms): 432 s on 16 vCPUs (Intel Xeon).", "RPBE relaxation of a bulk metal in the DFT code (2 atoms): 8 s on 8 vCPUs (AMD EPYC).", "RPBE relaxation of a clean slab, 2 runs (64 atoms): 29 to 352 s each on 16 vCPUs (AMD EPYC).", "RPBE single point of a clean slab, with the search for lower states, in the DFT code (64 atoms): 360 s on 16 vCPUs (AMD EPYC).", "RPBE states of a free atom in the DFT code (1 atoms): 13 s on 8 vCPUs (AMD EPYC).", "RPBE points that settle a minimum, and its search for lower states, in the DFT code (65 atoms): 263 s on 16 vCPUs (Intel Xeon).", "RPBE points that settle a saddle, and its search for lower states, in the DFT code (65 atoms): 325 s on 16 vCPUs (AMD EPYC)."]}